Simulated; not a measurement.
{"formula": "ZnSnN2", "space_group": "I-42d", "property": "Seebeck coefficient against doping and temperature", "of": {"carriers": "electrons"}, "method": {"name": "Boltzmann equation at a constant relaxation time, on r²SCAN's bands with spin–orbit coupling", "program": "The DFT code and BoltzTraP2 26.3.1", "known_error": "In our tests on 18 doped crystals with gaps under 1 eV in r²SCAN, it missed 76 measured coefficients by 24 μV/K in the median, and nine in ten by under 100."}, "notes": ["BoltzTraP2 interpolated the bands from 236 k-points that symmetry leaves distinct, and misses further points near the edges by about 1 meV.", "The undoped values hang on the gap, and the coefficient above all on the assumption that electrons and holes have the same relaxation time. At 300 K they hold only for a perfect crystal, since a real one's defects can outnumber so few carriers.", "Each mass is that of one parabolic band with as many electrons and the same conductivity or Seebeck coefficient. Those are of the electrons alone, and count the undoped crystal's own among them.", "The values without an axis are for grains of all orientations side by side.", "While one sign of carrier conducts, the coefficient depends on how the relaxation time changes with energy, and not on its length. The second set of values has scattering in proportion to the density of states, which in doped crystals missed measurements by more, nearly always falling short, and sometimes had the wrong sign.", "Doping only moves the Fermi level in the static crystal's bands, which is crude at 10²¹ per cm³. Phonon drag and polarons are left out, and whether the crystal can be so doped or so heated isn't calculated."], "caution": "Some of these results are doubtful; see the notes after them.", "structure": {"cell": {"a": 4.745, "c": 9.575}, "sites": [["Zn", "4a", 0, 0, 0], ["Sn", "4b", 0, 0, 0.5], ["N", "8d", 0.2468, 0.25, 0.125]], "relaxed_in": "r²SCAN", "starting_structure": "a calculated one from the Open Quantum Materials Database"}, "values": {"net_doping_per_cm3": [1e+18, 1e+19, 1e+20, 1e+21], "seebeck_coefficient_microvolt_per_K": {"300 K": [-149, -51, null, null], "600 K": [-220, -100, null, null], "900 K": [-152, -137, null, null]}, "seebeck_coefficient_with_scattering_by_density_of_states_microvolt_per_K": {"300 K": [-91, -12, null, null], "600 K": [-157, -34, null, null], "900 K": [-129, -62, null, null]}, "seebeck_coefficient_by_axis_microvolt_per_K": {"a": {"300 K": [-149, -50, null, null], "600 K": [-220, -99, null, null], "900 K": [-153, -137, null, null]}, "c": {"300 K": [-149, -51, null, null], "600 K": [-220, -100, null, null], "900 K": [-151, -137, null, null]}}, "conductivity_over_relaxation_time_1e18_per_ohm_m_s": {"300 K": [0.39, 2.6, null, null], "600 K": [0.37, 2.5, null, null], "900 K": [0.94, 2.4, null, null]}, "conductivity_over_relaxation_time_by_axis_1e18_per_ohm_m_s": {"a": {"300 K": [0.39, 2.6, null, null], "600 K": [0.38, 2.5, null, null], "900 K": [0.95, 2.4, null, null]}, "c": {"300 K": [0.37, 2.6, null, null], "600 K": [0.36, 2.4, null, null], "900 K": [0.92, 2.3, null, null]}}, "undoped_seebeck_coefficient_microvolt_per_K": {"300 K": -514, "600 K": -225, "900 K": -142}, "undoped_seebeck_coefficient_with_scattering_by_density_of_states_microvolt_per_K": {"300 K": -549, "600 K": -231, "900 K": -140}, "undoped_seebeck_coefficient_by_axis_microvolt_per_K": {"a": {"300 K": -515, "600 K": -226, "900 K": -143}, "c": {"300 K": -510, "600 K": -223, "900 K": -140}}, "undoped_conductivity_over_relaxation_time_1e18_per_ohm_m_s": {"300 K": 0.0015, "600 K": 0.16, "900 K": 0.84}, "undoped_conductivity_over_relaxation_time_by_axis_1e18_per_ohm_m_s": {"a": {"300 K": 0.0015, "600 K": 0.16, "900 K": 0.84}, "c": {"300 K": 0.0014, "600 K": 0.15, "900 K": 0.82}}, "undoped_carriers_of_each_sign_per_cm3": {"300 K": 3200000000000000.0, "600 K": 4.4e+17, "900 K": 2.9e+18}, "fermi_level_above_the_conduction_band_bottom_eV": {"300 K": [0.05, 0.21, null, null], "600 K": [0.01, 0.19, null, null], "900 K": [0.04, 0.17, null, null]}, "conductivity_mass_in_electron_masses": {"300 K": [0.073, 0.11, null, null], "600 K": [0.087, 0.11, null, null], "900 K": [0.11, 0.13, null, null]}, "seebeck_mass_in_electron_masses": {"300 K": [0.06, 0.079, null, null], "600 K": [0.068, 0.083, null, null], "900 K": [0.081, 0.09, null, null]}, "highest_power_factor_over_relaxation_time_1e10_W_per_m_K2_s": {"300 K": 0.86, "600 K": 2.5, "900 K": 4.8}, "doping_at_that_power_factor_per_cm3": {"300 K": 1e+18, "600 K": 6e+18, "900 K": 3e+19}, "seebeck_coefficient_at_that_power_factor_microvolt_per_K": {"300 K": -130, "600 K": -121, "900 K": -97}, "with_a_coefficient_of_at_least_100_microvolt_per_K": {"highest_power_factor_over_relaxation_time_1e10_W_per_m_K2_s": {"900 K": 4.8}, "doping_at_that_power_factor_per_cm3": {"900 K": 3e+19}, "seebeck_coefficient_at_that_power_factor_microvolt_per_K": {"900 K": -100}}, "gap_of_these_bands_eV": 0.38}, "ground_state": {"method": "r²SCAN", "program": "dft", "energy_above_hull_meV_per_atom": 8, "magnetic_order": "none"}, "notes_on_the_results": {"notes": ["The undoped crystal's own electrons and holes change the coefficient by 10 μV/K or more up to 10¹⁸ per cm³ at 600 K and up to 10¹⁸ at 900 K, and the second set's often at heavier doping and lower temperature too. Those values hang on the gap, and on giving electrons and holes the same relaxation time. r²SCAN usually makes a gap too narrow. HSE06 gives these bands a gap of 1.18 eV.", "The bands have a gap of 0.38 eV, against a gap of 0.39 eV without spin–orbit coupling.", "Within 0.3 eV of their bottom, the conduction bands have minima at Γ (one valley).", "A null Seebeck coefficient at one doping is where the Fermi level would lie over 0.5 eV beyond the gap, which wasn't calculated.", "The highest power factor is sought among the dopings of 10¹⁷ to 10²¹ per cm³ that give the coefficient the carriers' own sign, and leave the Fermi level within 0.5 eV of the gap. At 900 K its coefficient is under 100 μV/K in size, so the carriers' own conduction of heat would leave a poor thermoelectric.", "The remaining notes are on the crystal's structure and ground state.", "The crystal lies 8 meV per atom above another structure of this formula, one from the Materials Project in space group Pna2_1.", "In r²SCAN, a gap as narrow as this crystal's is often half the real one, or less."]}, "run_times": {"this_property": ["r²SCAN+SOC single point with band energies, 3 runs (8 atoms, 200 k-points): from 11 s to 13 s (both of those: bands at 104 k-points) on 16 vCPUs (AMD EPYC), summing to 36 s.", "r²SCAN+SOC single point with band energies (8 atoms, 200 k-points, bands at 8 k-points): 22 s on 4 vCPUs (AMD EPYC).", "BoltzTraP2, band interpolation and Boltzmann transport (8 atoms, 10 bands, 236 irreducible k-points): 16 s on 4 vCPUs (AMD EPYC).", "BoltzTraP2, band interpolation and search for valleys (8 atoms, 10 bands, 236 irreducible k-points): 14 s on 4 vCPUs (AMD EPYC).", "Together these used 13 vCPU-minutes."]}}